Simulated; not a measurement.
{"material": "amorphous SiO₂/largely crystalline HfO₂ with an oxide layer of 75% Sc and 25% Be", "family": "dipole layers between amorphous silica and largely crystalline hafnia", "design": {"dopant": "Be", "codopant": "Sc", "share": 75}, "added_cations_1e14_per_cm2": {"Be": 1.81, "Sc": 5.44}, "method": "Learned potentials made this structure. NEP89 quenched the two films, and PET-MAD relaxed them, and then, with every mass set to 25 u, melted the middle of the stack at 5000 K, held it at 3200 K for 4.5 ps, cooled it to 1400 K in 9 ps and then to 100 K, and relaxed it. r²SCAN at 500 eV (PAW, Γ point, dipole correction) then relaxed it for up to 12 steps, towards 0.12 eV/Å. Atoms tagged 0 stayed where the potentials put them, and those tagged 2 moved as one body. The undoped stacks' and crystalline oxides' values were calculated beforehand in the DFT code, with the same PAW files. A threshold shift is the vacuum step of a blank, which is the same stack with a layer of HfO₂, less this stack's.", "check_against_measurements": "This method missed its check: for six elements, differences between mean shifts were 0.32 V off, where 0.25 was allowed and predicting no change gives 0.44. That supports a large change's direction, and not its size. The other quantities are unchecked. No measured shift was compared for Be. Measured with Sc alone, in other stacks: −0.05 V for a whole film of its oxide, with fixed charge taken out (Adachi et al., ECS Transactions 11(4), 157, 2007).", "limits": "There is no silicon channel, gate metal or fixed charge, and the layer was put at the interface by hand. The potentials have no explicit long-range electrostatics. PET-MAD's energies favour large dipoles more than r²SCAN's do, so it probably exaggerates differences between layers. The slab's free faces can set its gap. The melt's height is fixed by an assumed volume for each oxide, which the added thickness mostly repeats.", "note": "This is one small glass. Its step scatters from glass to glass by 0.6 to 1.2 V, depending on the layer, so only the mean of many is a prediction. A state's shares are as the DFT code divides it among the atoms, and another division would give other shares.", "zero_of_the_shifts": "The blank only adds HfO₂ to HfO₂, which should shift nothing, yet its vacuum step lies 0.26 ± 0.05 V from that of the stack with no layer, for an unknown cause. So the zero of these shifts is unsure by about that much, and those from the blank were mostly more negative than the measured ones. This layer's mean shift is negative from the blank and positive from the stack with no layer, so the calculation doesn't show which way it moves a threshold.", "threshold_shift_of_all_cells_V": {"mean": -0.103, "standard_error": 0.061, "cells": 128, "mean_from_the_stack_with_no_layer": 0.162}, "r2SCAN": {"vacuum_step_hafnia_less_silica_eV": -0.709, "slab_gap_eV": 4.095, "highest_filled_state_shares": {"Si": 0.01, "O": 0.95, "Hf": 0.01, "Sc": 0.02, "Be": 0.01}, "lowest_empty_state_shares": {"Si": 0.01, "O": 0.28, "Hf": 0.09, "Sc": 0.62, "Be": 0.0}, "threshold_shift_V": -0.831, "largest_force_left_eV_per_angstrom": 1.028, "dopants": {"Be": {"effective_coordination_number": 3.19, "oxygen_bond_angstrom": 1.589, "share_of_its_oxygens_on_Si": 0.71, "share_of_its_oxygens_on_Hf": 0.43}, "Sc": {"effective_coordination_number": 4.94, "oxygen_bond_angstrom": 2.078, "share_of_its_oxygens_on_Si": 0.43, "share_of_its_oxygens_on_Hf": 0.65}}, "Si_O_Si_bridges": 39, "oxygens_on_one_Si": 18, "O_O_bonds": 0}, "structure_from_the_learned_potentials": {"cell_angstrom": [10.5, 10.5, 29.0], "elements": "Si O Si O O O O Si Si Si O Si Si O O O O O Si O O O Si Si O O Si O O Si Si O Si O O O O O Si O O Si O O O O O Si Si O O O O Si Si O O O O O O Si Si O O O O Si O Si O O O Hf Hf O Hf Hf O Hf Hf O O O O O O O O O Hf Hf Hf O O O O O O O Hf Hf Hf Hf O O O O Hf O O O Hf O O Hf O O O O O Hf O O O O O Hf O O O O Hf O Hf Hf Hf Hf O O O O O Hf Sc O O Sc O Sc Be Sc O O Be O O Sc O O Sc O O", "tags": "1111100100001101100111010101011000010011100001010010110000011100101110112221112112112111112221111212111212121111121222121121221211121111121112211111111111111111111", "positions_angstrom": [[6.715, 5.795, 10.023], [9.084, 7.196, 13.246], [0.865, 5.646, 9.999], [2.472, 8.668, 10.983], [7.068, 0.036, 9.846], [4.228, 0.771, 6.278], [3.615, 0.023, 8.633], [8.013, 3.476, 13.338], [8.544, 1.323, 6.394], [1.654, 8.799, 6.898], [7.317, 7.693, 6.376], [6.32, 3.353, 6.43], [5.467, 2.409, 17.632], [5.662, 1.956, 10.583], [10.498, 6.438, 8.82], [5.335, 1.729, 13.931], [7.707, 0.716, 14.846], [3.289, 8.769, 6.729], [4.272, 9.977, 7.248], [7.365, 5.653, 15.628], [0.348, 2.297, 12.63], [6.822, 4.186, 9.962], [1.027, 1.058, 6.11], [5.708, 3.107, 9.487], [3.034, 5.487, 8.295], [4.27, 3.876, 9.761], [7.544, 6.204, 7.018], [7.74, 6.29, 11.158], [8.376, 9.32, 8.258], [3.009, 10.131, 11.306], [6.332, 0.492, 13.964], [3.107, 3.1, 7.404], [0.102, 6.146, 7.24], [7.594, 2.522, 5.846], [7.888, 10.376, 5.978], [6.739, 0.129, 12.414], [9.104, 5.886, 6.711], [1.35, 9.315, 8.44], [9.626, 1.291, 12.073], [9.485, 0.644, 10.503], [10.469, 5.934, 11.29], [2.081, 4.222, 7.94], [1.308, 1.248, 7.715], [0.946, 4.78, 6.932], [2.177, 1.953, 5.331], [9.981, 0.102, 13.183], [8.712, 1.345, 8.039], [3.766, 6.225, 13.917], [7.343, 9.203, 6.978], [6.665, 4.953, 6.438], [2.296, 0.409, 15.794], [1.139, 9.95, 5.851], [5.315, 6.68, 14.345], [3.783, 5.432, 9.754], [8.544, 0.18, 9.162], [5.803, 9.532, 7.37], [6.145, 2.661, 7.909], [0.892, 7.412, 6.59], [7.179, 6.339, 8.597], [5.501, 4.011, 17.992], [1.229, 4.15, 9.388], [6.016, 0.422, 10.998], [2.012, 0.276, 8.826], [4.918, 3.121, 5.593], [2.445, 6.056, 10.629], [10.025, 1.533, 5.749], [2.032, 0.653, 10.383], [9.048, 6.108, 12.113], [8.274, 2.237, 12.304], [3.613, 2.255, 6.104], [5.12, 6.266, 10.168], [8.865, 3.117, 14.714], [1.942, 9.403, 21.82], [8.948, 7.732, 22.95], [0.209, 5.295, 21.342], [8.94, 1.438, 18.627], [8.962, 2.374, 20.696], [8.817, 2.152, 16.53], [8.957, 4.306, 21.847], [3.789, 5.366, 17.163], [5.331, 7.675, 19.218], [7.199, 6.487, 23.078], [1.761, 1.313, 18.455], [7.33, 0.759, 20.538], [5.446, 1.34, 22.524], [8.828, 9.43, 18.102], [7.059, 8.674, 19.607], [7.226, 6.087, 19.394], [0.133, 5.507, 15.468], [3.645, 8.777, 19.153], [3.689, 0.004, 22.357], [7.19, 0.004, 22.368], [5.445, 7.74, 22.943], [3.728, 6.118, 19.289], [3.678, 3.449, 20.274], [8.796, 3.98, 17.643], [1.625, 9.192, 17.696], [3.7, 8.926, 23.66], [2.158, 2.823, 14.597], [8.949, 1.336, 22.54], [0.097, 10.457, 18.509], [2.069, 2.234, 16.674], [3.492, 10.072, 17.368], [3.709, 5.298, 21.34], [2.308, 4.095, 17.56], [1.948, 1.34, 22.522], [0.246, 3.122, 16.414], [1.937, 6.833, 21.143], [7.245, 5.217, 17.556], [3.634, 0.985, 20.626], [6.852, 1.909, 16.971], [2.86, 7.349, 13.212], [1.996, 2.325, 20.699], [5.459, 4.312, 21.837], [5.549, 1.5, 18.975], [0.188, 0.002, 22.367], [5.439, 6.832, 21.138], [3.698, 6.485, 23.081], [5.643, 9.553, 17.566], [0.194, 8.922, 23.668], [2.99, 6.077, 15.378], [7.184, 0.042, 18.648], [7.188, 8.925, 23.669], [10.051, 0.569, 16.388], [1.958, 4.31, 21.839], [0.199, 6.481, 23.087], [7.204, 3.348, 20.347], [7.214, 5.296, 21.34], [0.211, 3.345, 20.242], [2.782, 0.164, 12.803], [0.235, 5.946, 19.374], [5.447, 9.405, 21.808], [5.807, 8.233, 15.696], [0.163, 8.624, 19.62], [0.214, 5.015, 17.445], [8.894, 7.652, 19.211], [5.361, 2.425, 20.814], [1.944, 7.735, 22.949], [4.9, 4.428, 15.62], [1.802, 6.585, 17.453], [0.192, 0.771, 20.482], [8.951, 6.829, 21.142], [8.942, 9.399, 21.823], [1.89, 7.605, 19.189], [1.465, 0.899, 13.862], [6.574, 4.127, 13.58], [0.029, 8.361, 15.318], [0.293, 3.813, 14.296], [9.098, 4.641, 12.869], [4.276, 3.285, 14.091], [2.59, 7.413, 11.721], [9.061, 6.893, 15.231], [5.516, 9.731, 14.549], [4.131, 1.836, 16.908], [6.14, 5.202, 14.73], [7.77, 8.453, 15.53], [9.044, 6.559, 17.487], [1.828, 7.806, 15.788], [3.801, 4.886, 13.04], [5.52, 6.735, 17.393], [9.199, 9.842, 14.939], [4.61, 10.147, 11.014], [3.702, 8.555, 16.159]]}, "structure_after_r2SCAN": {"cell_angstrom": [10.5, 10.5, 29.0], "elements": "Si O Si O O O O Si Si Si O Si Si O O O O O Si O O O Si Si O O Si O O Si Si O Si O O O O O Si O O Si O O O O O Si Si O O O O Si Si O O O O O O Si Si O O O O Si O Si O O O Hf Hf O Hf Hf O Hf Hf O O O O O O O O O Hf Hf Hf O O O O O O O Hf Hf Hf Hf O O O O Hf O O O Hf O O Hf O O O O O Hf O O O O O Hf O O O O Hf O Hf Hf Hf Hf O O O O O Hf Sc O O Sc O Sc Be Sc O O Be O O Sc O O Sc O O", "tags": "1111100100001101100111010101011000010011100001010010110000011100101110112221112112112111112221111212111212121111121222121121221211121111121112211111111111111111111", "positions_angstrom": [[6.653, 5.762, 9.992], [8.995, 7.008, 13.204], [0.804, 5.59, 9.994], [2.347, 8.797, 11.468], [7.076, 0.098, 9.836], [4.228, 0.771, 6.278], [3.615, 0.023, 8.633], [7.766, 3.119, 13.067], [8.544, 1.323, 6.394], [1.654, 8.799, 6.898], [7.317, 7.693, 6.376], [6.32, 3.353, 6.43], [5.04, 1.771, 17.261], [5.54, 1.894, 10.571], [10.498, 6.438, 8.82], [5.18, 1.218, 14.067], [7.444, 0.007, 14.899], [3.289, 8.769, 6.729], [4.272, 9.977, 7.248], [6.964, 4.936, 15.322], [0.234, 1.933, 12.494], [6.755, 4.152, 9.945], [1.027, 1.058, 6.11], [5.644, 3.067, 9.484], [3.034, 5.487, 8.295], [4.214, 3.853, 9.746], [7.544, 6.204, 7.018], [7.657, 6.248, 11.133], [8.376, 9.32, 8.258], [3.072, 10.221, 11.34], [6.095, -0.03, 13.925], [3.107, 3.1, 7.404], [0.102, 6.146, 7.24], [7.594, 2.522, 5.846], [7.888, 10.376, 5.978], [6.664, -0.052, 12.381], [9.104, 5.886, 6.711], [1.35, 9.315, 8.44], [9.515, 0.987, 11.95], [9.589, 0.387, 10.398], [10.353, 5.703, 11.266], [2.081, 4.222, 7.94], [1.308, 1.248, 7.715], [0.946, 4.78, 6.932], [2.177, 1.953, 5.331], [9.778, -0.246, 13.032], [8.712, 1.345, 8.039], [3.338, 5.525, 13.693], [7.343, 9.203, 6.978], [6.665, 4.953, 6.438], [1.937, -0.3, 15.47], [1.139, 9.95, 5.851], [4.895, 5.991, 14.03], [3.728, 5.409, 9.768], [8.544, 0.18, 9.162], [5.803, 9.532, 7.37], [6.145, 2.661, 7.909], [0.892, 7.412, 6.59], [7.179, 6.339, 8.597], [4.837, 3.308, 17.807], [1.23, 4.12, 9.377], [5.988, 0.371, 10.968], [2.012, 0.276, 8.826], [4.918, 3.121, 5.593], [2.362, 6.123, 10.57], [10.025, 1.533, 5.749], [2.041, 0.634, 10.375], [8.931, 5.912, 12.076], [8.203, 1.993, 11.936], [3.613, 2.255, 6.104], [5.067, 6.244, 10.152], [8.524, 2.553, 14.411], [1.507, 8.412, 21.473], [8.513, 6.741, 22.603], [-0.226, 4.304, 20.995], [8.375, 0.577, 18.241], [8.522, 1.419, 20.364], [8.462, 1.425, 16.232], [8.522, 3.314, 21.5], [3.371, 4.578, 16.881], [4.982, 6.65, 18.925], [6.763, 5.496, 22.731], [1.307, 0.563, 18.26], [6.838, -0.179, 20.22], [5.011, 0.348, 22.177], [8.451, 8.535, 17.817], [6.648, 7.744, 19.26], [6.754, 5.113, 19.024], [-0.178, 4.893, 15.259], [3.41, 7.905, 18.778], [3.254, -0.987, 22.01], [6.755, -0.988, 22.022], [5.01, 6.749, 22.596], [3.295, 5.249, 19.004], [3.251, 2.457, 19.939], [8.497, 3.225, 17.402], [1.368, 8.487, 17.481], [3.265, 7.935, 23.313], [1.858, 2.248, 14.523], [8.513, 0.344, 22.193], [-0.306, 9.564, 18.13], [1.622, 1.469, 16.509], [3.212, 9.324, 17.067], [3.274, 4.307, 20.993], [1.843, 3.334, 17.313], [1.512, 0.348, 22.175], [-0.154, 2.387, 16.082], [1.502, 5.842, 20.796], [6.766, 4.203, 17.161], [3.259, -0.019, 20.243], [6.461, 1.968, 16.519], [2.406, 6.769, 13.198], [1.566, 1.363, 20.349], [5.024, 3.321, 21.49], [5.334, 0.733, 18.487], [-0.248, -0.99, 22.02], [5.004, 5.841, 20.791], [3.263, 5.494, 22.734], [5.328, 8.884, 17.084], [-0.241, 7.93, 23.322], [2.573, 5.291, 15.127], [6.805, -0.915, 18.344], [6.753, 7.934, 23.322], [9.779, -0.161, 16.164], [1.522, 3.318, 21.492], [-0.236, 5.49, 22.74], [6.774, 2.407, 20.005], [6.778, 4.305, 20.993], [-0.226, 2.378, 19.924], [3.004, 0.582, 12.698], [-0.234, 5.042, 19.085], [5.012, 8.414, 21.461], [5.445, 7.545, 15.346], [-0.21, 7.701, 19.251], [-0.178, 4.248, 17.207], [8.523, 6.724, 18.906], [4.955, 1.435, 20.451], [1.509, 6.744, 22.602], [4.525, 3.704, 15.288], [1.453, 5.865, 17.219], [-0.323, -0.202, 20.128], [8.516, 5.838, 20.795], [8.507, 8.408, 21.476], [1.602, 6.835, 18.934], [1.335, 0.419, 13.652], [6.256, 3.603, 13.171], [-0.356, 7.686, 15.395], [0.028, 3.248, 14.151], [8.796, 4.43, 12.802], [3.843, 2.512, 13.755], [2.373, 7.349, 11.803], [8.668, 6.166, 15.121], [5.305, 9.098, 14.18], [3.688, 1.068, 16.684], [5.729, 4.512, 14.407], [7.411, 7.756, 15.258], [8.627, 5.737, 17.179], [1.472, 7.051, 15.524], [3.323, 4.226, 12.761], [5.073, 5.95, 17.021], [8.953, 9.038, 14.599], [4.621, 10.008, 10.907], [3.35, 7.879, 15.781]]}, "run_times": ["melt and quench of 2 cells with the learned potential PET-MAD, 64 runs (163 atoms): 2,626 to 5,977 s each on 4 vCPUs (AMD EPYC, Intel Xeon).", "r²SCAN relaxation, 128 runs (163 atoms): 97 to 1,027 s each on 16 vCPUs (AMD EPYC, Intel Xeon).", "HSE06 single point, 4 runs (163 atoms): 608 to 987 s each on 16 vCPUs (AMD EPYC, Intel Xeon)."]}